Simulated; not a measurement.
{"title": "A matched pair for the selective deposition of Mo: MoCl₅, with triazole as the inhibitor, on W(110) and on Si₃N₄", "precursor": "MoCl₅ [molybdenum pentachloride]", "inhibitor": "triazole [1,2,4-triazole]", "co-reactant": "H₂ [hydrogen]", "series": ["Selective deposition: each precursor, after triazole [1,2,4-triazole], on two surfaces. The first is bare W(110), and the second is amorphous Si₃N₄ with 4.3 NH₂ and 4.3 NH per nm²", "Selective deposition: MoCl₅ [molybdenum pentachloride], after each inhibitor, on two surfaces. The first is bare W(110), and the second is amorphous Si₃N₄ with 4.3 NH₂ and 4.3 NH per nm²"], "method": "Plane-wave PAW DFT, on periodic slabs. Learned potentials quenched any glass and proposed the poses and paths, and r²SCAN+rVV10 refined the lowest, so it gives the structures, bond lengths and charges. The other functionals' energies are single points on those structures, with hybrids only where the slab has a gap. A lower pose or path may exist, and only a few sorts of first reaction were searched. On a layer those were up to three sorts at what is left of the surface, and one attack on the inhibitor.", "known_errors": "Such calculations failed our test of whether they predict a measured selectivity. A kinetic rule, which we fixed beforehand, turned their energies into a call of growth on one surface, on the other, or with no selectivity. It was right for 22 of 50 published cases (44%), where always saying “no selectivity” is right for 25. Of the 25 selective cases it got 6 and had 3 backwards, and it called 9 of the other 25 selective. Where all the functionals agreed it was right for 19 of 38. On 24 further cases it got 11, as does that same guess. This tests the slabs, the energies and that rule together, and says nothing of any one energy's accuracy. The simpler comparisons of rates that are given here weren't tested themselves, and neither they nor the methods' agreement should be read as a forecast of whether or where a film grows. Each surface is one small, ideal patch, which is taken to stay as it is. A rate is that of the most reactive site that was found, however scarce, so a face with few such sites can seem as reactive as one with many. Steps, grain boundaries, dirt, later reactions, the precursor's decomposition in the gas and the growth of nuclei are left out, so a ratio of first steps' rates isn't a film's selectivity. This method's transition states missed our check against measurements: r²SCAN+rVV10 put 18 of 19, mostly of small molecules on silicon and metals, lower against the gas than experiments do, and was off by 0.38 eV on average (76% of their mean size, or 3.7 decades in a rate at 250 °C), and rev-vdW-DF2 by 0.30 eV (59%). A second check judged r²SCAN+rVV10's mean errors by pass marks that we fixed beforehand. Its measurements are mostly of small molecules, and its desorptions mostly of weakly bound ones, near 200 K. The 55 free-energy barriers to desorption from metals were 22% off, mostly too high, which passes, but is no better than guessing one value for all (rev-vdW-DF2 was 30% off, mostly too low, and misses). Without Au and Ag r²SCAN+rVV10's error is 32%, which would miss. The 31 on bare oxides and graphite were 18% off, which passes (rev-vdW-DF2 was 29% off, and misses). The 20 prefactors of desorption were 1.5 decades off, mostly too high, which only just passes, but is no better than guessing one value for all. The 16 free-energy barriers to a first reaction on metals were 26% off, mostly too low, which misses (rev-vdW-DF2 was 26% off, mostly too low, and misses). The 14 free-energy barriers to a layer's decomposition on metals were 51% off, mostly too high, which misses, and is no better than guessing one value for all (rev-vdW-DF2 was 50% off, and misses). The worst was four times too high, in a perfect layer that left its fragments no free site, and 3 more layers gave no value. The 10 chances that a precursor reacts at a collision were 4.2 decades off, too high in 8, which misses, and is no better than guessing one value for all (rev-vdW-DF2 was 4.0 decades off, too high in 8, and misses). About half of those references are our estimates from the dose that saturates a face, whereas the calculation is for its best site. The 12 chances that H₂ or CH₄ reacts at a collision with a metal were 1.6 decades off, too high in 12, which passes (rev-vdW-DF2 was 1.0 decades off, too high in 10, and passes). The 43 full layers' densities were 27% off, which misses. On metals the outcome was right for 42 of 43 molecules that react on heating, and 18 of 27 that leave whole, which misses. Another 5 of its slowest cases hadn't ended. No rate was checked for a precursor of Mo, Ru or Hf, on a native oxide, or for any precursor on a layer. The Si₃N₄ slab isn't in its lowest form. The values here count from the slab as it was prepared, unless they say otherwise.", "definitions": "Energies are electronic ones, in eV, with no zero-point term. A binding energy, a top and a reaction energy count from the surface and the molecule apart, and are negative where they lie lower. A reaction's top is its highest saddle, or what stands in for one, and its products may lie higher still. Its barrier is that top above the whole molecule's bound state, as it's given. No barrier was searched between that state and the gas or a path's start, so the desorption barrier is taken as the binding's size. A reaction's values are those of the site where its path was followed, and its product may lie lower at another. A table of the fastest reaction's rates takes each method's own fastest at each temperature. But on a layer each reaction's way in from the gas was followed too, and gives the top where it's the harder step. A layer's loss counts from the intact layer, with any co-reactant apart. It's that of one of the better-held molecules, so a weaker one may go sooner, and the last ones later. A method that has no value for it is given r²SCAN+rVV10's in the fates. Those and the uptakes are a freshly dosed layer's, before any co-reactant. A star marks what is bound to the surface, and ·H a molecule or ligand that has taken up a hydrogen.", "rates": {"about": "Rates are by transition-state theory, from each named method's energies on r²SCAN+rVV10's structures, with a value for each temperature. The spread is the range of the methods' logarithms. rev-vdW-DF2 and optB88-vdW are close kin, so their agreement shows little. Gases are ideal, with their translation, rigid rotation, symmetry number and spin. Calculated vibrations are r²SCAN+rVV10's harmonic ones, of the whole molecule and of the surface's light atoms that it engages. A small imaginary one counts as real, and any under 50 cm⁻¹ is raised to that. Vibrations from the clean face are r²SCAN+rVV10's harmonic ones for the same sort of state without the inhibitor, so they leave out any entropy that crowding takes. Estimated vibrations come from a rule of ours, which turns a gas's rigid motions into soft vibrations and is fitted to calculated ones, so their prefactors are only typical ones. On 919 calculated states, most of them outside that fit, it misses the free energy's thermal part by 12% on average (about 13-fold in a rate at 280 °C), and by far more with bulky ligands, so it's shifted to match a like calculated state where there is one. Every site is taken to cover 0.2 nm², to match the calculated one, to ignore its neighbours and to trap each molecule that strikes it while it's empty. Desorption follows from that by detailed balance. “At once” marks a constant over kT/h, about 10¹³ s⁻¹, where this theory fails and no spread is given. A reaction's rate is how fast an unreacted site is converted for good, if that were its only reaction. A product can fall back until its by-product leaves, or until a further step uses it up, which is assumed to take a second. Only the time that a site spends unreacted is counted, so a rate can exceed that step's. A reaction with no barrier, whose product lies below the bound molecule, is taken straight from the gas, with no wait as that molecule, so its rate is an upper limit. A layer's group that leaves as a molecule counts as lost only once it's in the gas. An H atom that splits off an arriving molecule on a metal is assumed not to return. The rate includes the wait for a molecule, so it can't exceed the collisions, and methods that all reach that limit may still differ on the barrier. Tunnelling, other conformers and a weakly bound molecule's free gliding are left out, so the spread isn't the whole error. These are single steps on an ideal face, and not rates of growth.", "celsius": [250, 400, 550], "pressures_Pa": {"inhibitor": 100, "co-reactant": 100}}, "surfaces": {"W(110)": {"is": "bare W(110)", "work_function_eV": {"r²SCAN+rVV10": 4.99}}, "Si₃N₄": {"is": "amorphous Si₃N₄ with 4.3 NH₂ and 4.3 NH per nm²", "note": "This is one patch of 1.2 nm² of one glass, whose sites differ from each other and from other patches'. Its top has tetrahedra that share an edge, which may be unusually reactive.", "slab's_band_edges_from_the_vacuum_eV": {"r²SCAN+rVV10": {"highest_filled": -4.53, "lowest_empty": -0.76}, "HSE06-D3(BJ)": {"highest_filled": -5.15, "lowest_empty": -0.75}}}}, "precursor_on_the_clean_surfaces": {"W(110)": {"cell": "1.13 nm², 64 atoms before the gas, 3×3 k-points and 510 eV", "doubts": ["Some of these results are doubtful; see the notes after them."], "whole_molecule": {"held_by": "4 bonds between its Mo and the face's W and 6 bonds between its Cl and the face's W", "shortest_distances_Å": {"its Mo to the face's W": 2.74, "its Cl to the face's W": 2.42}, "its_most_stretched_bond": "Mo–Cl, by 18%", "bader_charge_of_the_bound_molecule_e": -1.73, "binding_energy_eV": {"r²SCAN+rVV10": -6.79, "rev-vdW-DF2": -6.19, "optB88-vdW": -6.05, "spread": "0.74 eV (11%)"}, "vibrations": "calculated", "desorption": {"log10_prefactor_per_second_at_400_C": 18.0, "log10_rate_constant_per_second": {"r²SCAN+rVV10": [-46.1, -31.8, -22.7], "rev-vdW-DF2": [-40.3, -27.3, -19.1], "optB88-vdW": [-39.0, -26.3, -18.2], "spread": [7.1, 5.5, 4.5]}}}, "fastest_reaction_by_r²SCAN+rVV10_at_400_C": {"equation": "MoCl₅ → MoCl₄* + Cl*", "doubts": ["Some of these results are doubtful; see the notes after them."], "sort": "scission of its Mo–Cl bond", "lengths_at_its_top_Å": {"Mo–Cl, parting": 2.69}, "bader_charge_of_the_gas's_atoms_at_its_end_e": -1.92, "vibrations": "calculated", "log10_prefactor_per_second_at_400_C": 12.5, "notes_on_the_results": {"doubts": ["By r²SCAN+rVV10 at 400 °C its product mostly falls back, so its rate rests on the assumed further step, and would be higher if that is quicker, as when its parts move apart on the metal or one of them desorbs."]}}, "notes_on_the_results": {"doubts": ["The search for poses also met a reacted state (MoCl₅ → MoCl₃* + Cl* + Cl*) at about -7.4 eV in r²SCAN+rVV10, below the bound molecule and every product on the surface that is given. No path to it is given, so the molecule may be held more firmly than these values and rates suggest."]}}, "Si₃N₄": {"cell": "1.16 nm², 105 atoms before the gas, 1×1 k-points and 510 eV", "doubts": ["Some of these results are doubtful; see the notes after them."], "whole_molecule": {"held_by": "1 bond between its Mo and the face's N and 2 hydrogen bonds between its Cl and the face's H", "shortest_distances_Å": {"its Mo to the face's N": 1.88, "its Cl to the face's H": 2.08}, "its_most_stretched_bond": "Mo–Cl, by 10%", "bader_charge_of_the_bound_molecule_e": -0.68, "binding_energy_eV": {"r²SCAN+rVV10": -2.49, "rev-vdW-DF2": -2.27, "optB88-vdW": -2.47, "HSE06-D3(BJ)": -2.83, "spread": "0.56 eV (22%)"}, "vibrations": "calculated", "desorption": {"log10_prefactor_per_second_at_400_C": 18.3, "log10_rate_constant_per_second": {"r²SCAN+rVV10": [-4.3, 0.8, 3.9], "rev-vdW-DF2": [-2.2, 2.4, 5.2], "optB88-vdW": [-4.1, 0.9, 4.1], "HSE06-D3(BJ)": [-7.5, -1.8]}}}, "fastest_reaction_by_r²SCAN+rVV10_at_400_C": {"equation": "N–H* + MoCl₅ → N–MoCl₄* + HCl", "sort": "exchange of its Cl with the face's N–H", "lengths_at_its_top_Å": {"N–H, parting": 3.25, "Mo–Cl, parting": 3.53, "Mo–N, forming": 1.92}, "vibrations": "calculated", "log10_prefactor_per_second_at_400_C": 12.4, "notes_on_the_results": {"doubts": ["At its path's end the HCl has given its proton to another atom, so its desorption energy includes its forming again."]}}, "other_reactions": [{"equation": "MoCl₅ → MoCl₅*, with new covalent bonds", "notes_on_the_results": {"doubts": ["At 400 °C its product mostly falls back."]}}], "notes_on_the_results": {"doubts": ["One of the face's protons moved to, or well towards, another atom under the bound molecule. The binding includes that, and no barrier to it was searched for."]}}}, "inhibitor_on_the_clean_surfaces": {"W(110)": {"cell": "1.13 nm², 64 atoms before the gas, 3×3 k-points and 510 eV", "whole_molecule": {"held_by": "3 bonds between its N and the face's W and 5 bonds between its C and the face's W", "shortest_distances_Å": {"its N to the face's W": 2.11, "its C to the face's W": 2.38}, "its_most_stretched_bond": "C–N, by 11%", "bader_charge_of_the_bound_molecule_e": -1.19, "binding_energy_eV": {"r²SCAN+rVV10": -2.57, "rev-vdW-DF2": -2.18, "optB88-vdW": -2.04, "spread": "0.53 eV (21%)"}, "vibrations": "calculated", "desorption": {"log10_prefactor_per_second_at_400_C": 18.4, "log10_rate_constant_per_second": {"r²SCAN+rVV10": [-6.0, -0.5, 2.9], "rev-vdW-DF2": [-2.2, 2.4, 5.3], "optB88-vdW": [-0.9, 3.4, 6.1], "spread": [5.1, 3.9]}}}, "fastest_reaction_by_r²SCAN+rVV10_at_400_C": {"equation": "triazole → C₂H₂N₃* + H*, by C–H scission", "doubts": ["Some of these results are doubtful; see the notes after them."], "sort": "scission of one of its C–H bonds", "bader_charge_of_the_gas's_atoms_at_its_end_e": -1.47, "vibrations": "calculated", "notes_on_the_results": {"doubts": ["No barrier was found on the path to its product, so its rate is an upper limit.", "Its path starts from a shallow minimum 0.97 eV above the bound molecule in r²SCAN+rVV10, so a molecule that has settled needs at least that much."]}}, "other_reactions": [{"equation": "triazole → C₂H₃N₃*, with its ring open", "doubts": ["Some of these results are doubtful; see the notes after them."], "notes_on_the_results": {"doubts": ["Its reaction energy is that of a lower form of the product, to which no way was calculated."]}}, {"equation": "triazole → C₂H₂N₃* + H*, by N–H scission", "doubts": ["Some of these results are doubtful; see the notes after them."], "notes_on_the_results": {"doubts": ["Its reaction energy is that of a lower form of the product, to which no way was calculated."]}}]}, "Si₃N₄": {"cell": "1.16 nm², 105 atoms before the gas, 1×1 k-points and 510 eV", "whole_molecule": {"held_by": "1 hydrogen bond between its H and the face's N and 2 hydrogen bonds between its N and the face's H", "shortest_distances_Å": {"its H to the face's N": 1.88, "its N to the face's H": 2.15}, "its_most_stretched_bond": "N–H, by 3%", "bader_charge_of_the_bound_molecule_e": -0.04, "binding_energy_eV": {"r²SCAN+rVV10": -1.09, "rev-vdW-DF2": -1.03, "optB88-vdW": -1.14, "HSE06-D3(BJ)": -1.12, "ωB97M-V": -1.11, "spread": "0.11 eV (10%)"}, "vibrations": "calculated", "desorption": {"log10_prefactor_per_second_at_400_C": 16.9, "log10_rate_constant_per_second": {"r²SCAN+rVV10": [7.7, 9.8, 11.1], "rev-vdW-DF2": [8.3, 10.2, 11.4], "optB88-vdW": [7.2, 9.4, 10.8], "HSE06-D3(BJ)": [7.3, 9.5, 10.8], "ωB97M-V": [7.5, 9.6, 10.9], "spread": [1.1, 0.8, 0.6]}}}, "fastest_reaction_by_r²SCAN+rVV10_at_400_C": {"equation": "NH₂* + triazole → C₂H₂N₃* + NH₃", "doubts": ["Some of these results are doubtful; see the notes after them."], "sort": "condensation of its N–H with the face's N–H group", "lengths_at_its_top_Å": {"N–H, parting": 2.97, "H–N, forming": 1.01, "Si–N, forming": 1.86}, "desorption_barrier_of_the_by_product_eV": {"r²SCAN+rVV10": 0.46, "rev-vdW-DF2": 0.43, "optB88-vdW": 0.48, "HSE06-D3(BJ)": 0.46, "ωB97M-V": 0.48, "spread": "0.05 eV (11%)"}, "vibrations": "calculated", "log10_prefactor_per_second_at_400_C": 12.4, "notes_on_the_results": {"doubts": ["Another proposed path, which might be lower, came to nothing in DFT."]}}, "other_reactions": [{"equation": "triazole → C₂H₂N₃* + H*, by N–H scission, opening one of the face's Si–N bonds", "doubts": ["Some of these results are doubtful; see the notes after them."], "notes_on_the_results": {"doubts": ["At 400 °C its product mostly falls back.", "Its top has no imaginary vibration among the atoms that were moved, so it's very flat, or needs more of the face to move.", "A path with a saddle 0.12 eV lower was passed over, for its poorer product or its other stages."]}}]}}, "inhibitor_layers": {"W(110)": {"form": "a layer of C₂H₃N₃ from triazole, held by N–W and C–W bonds (triazole → C₂H₃N₃*)", "doubts": ["Some of these results are doubtful; see the notes after them."], "molecules_in_the_cell": 4, "molecules_per_nm2": 2.7, "height_Å": 2.8, "bonds_to_the_face": {"C–W": {"for_each_molecule": 2.8, "mean_Å": 2.37}, "N–W": {"for_each_molecule": 6.0, "mean_Å": 2.14}}, "share_of_the_face_hidden_from_above": 0.72, "widest_opening_from_above_Å": 3.0, "widest_opening_with_one_missing_Å": 5.7, "energy_of_adding_the_first_eV": {"r²SCAN+rVV10": -5.58, "rev-vdW-DF2": -5.03, "optB88-vdW": -4.9, "spread": "0.68 eV (12%)"}, "notes_on_the_results": {"doubts": ["Its first molecule's energy is -5.58 eV in r²SCAN+rVV10, where the separate calculation of its reactions on the clean face gave -5.13, at another site or in another pose or cell."]}}, "Si₃N₄": {"form": "a layer of C₂H₂N₃ from triazole, held by N–Si bonds, in place of some of the face's NH₂ (triazole + NH₂* → C₂H₂N₃* + NH₃)", "molecules_in_the_cell": 4, "molecules_per_nm2": 3.4, "height_Å": 2.7, "bonds_to_the_face": {"N–Si": {"for_each_molecule": 1.0, "mean_Å": 1.78}}, "hydrogen_bonds": {"the face's N–H to its N": {"for_each_molecule": 1.2, "mean_Å": 2.07}}, "share_of_the_face_hidden_from_above": 0.63, "widest_opening_from_above_Å": 3.5, "widest_opening_with_one_missing_Å": 4.9, "face's_protons_left_in_the_cell": {"N–H": 7}, "energy_of_adding_the_first_eV": {"r²SCAN+rVV10": -0.5, "rev-vdW-DF2": -0.5, "optB88-vdW": -0.57, "HSE06-D3(BJ)": -0.56, "ωB97M-V": -0.54, "spread": "0.07 eV (14%)"}, "loss_by_heat": {"equation": "C₂H₂N₃* + H* → triazole", "doubts": ["Some of these results are doubtful; see the notes after them."], "note": "In r²SCAN+rVV10 its top is crossed far faster than this, and the rate is set by the escape of what leaves.", "reaction_energy_with_the_by_product_adsorbed_eV": {"r²SCAN+rVV10": 1.72, "rev-vdW-DF2": 1.67, "optB88-vdW": 1.7, "HSE06-D3(BJ)": 1.74, "ωB97M-V": 1.73, "spread": "0.07 eV (4%)"}, "reaction_energy_with_the_by_product_in_the_gas_eV": {"r²SCAN+rVV10": 3.76, "rev-vdW-DF2": 3.52, "optB88-vdW": 3.67, "HSE06-D3(BJ)": 3.88, "ωB97M-V": 3.84, "spread": "0.36 eV (10%)"}, "vibrations": "calculated", "log10_rate_per_molecule_per_second": {"r²SCAN+rVV10": [-17.7, -9.9, -4.9], "rev-vdW-DF2": [-15.4, -8.0, -3.4], "optB88-vdW": [-16.8, -9.1, -4.3], "HSE06-D3(BJ)": [-18.8, -10.7, -5.6], "ωB97M-V": [-18.4, -10.4, -5.4], "spread": [3.4, 2.7, 2.2]}, "notes_on_the_results": {"doubts": ["A stretch of its way has no located saddle, and a higher one may lie there.", "The layer is crowded, in that its weakest molecule gains 0.5 eV less than a lone one in r²SCAN+rVV10. Any one molecule's loss can relieve that, so a fast loss may only thin the layer."]}}, "loss_by_H₂": {"equation": "C₂H₂N₃* + H₂ → triazole + H*", "doubts": ["Some of these results are doubtful; see the notes after them."], "reaction_energy_with_the_by_product_in_the_gas_eV": {"r²SCAN+rVV10": 0.89, "rev-vdW-DF2": 0.81, "optB88-vdW": 0.95, "HSE06-D3(BJ)": 0.88, "ωB97M-V": 0.93, "spread": "0.14 eV (16%)"}, "vibrations": "calculated", "log10_rate_per_molecule_per_second": {"r²SCAN+rVV10": [-23.5, -17.0, -12.9], "rev-vdW-DF2": [-21.0, -15.1, -11.3], "optB88-vdW": [-21.2, -15.3, -11.4], "HSE06-D3(BJ)": [-23.9, -17.3, -13.1], "ωB97M-V": [-25.1, -18.3, -13.9], "spread": [4.1, 2.6]}, "notes_on_the_results": {"doubts": ["The layer is crowded, in that its weakest molecule gains 0.5 eV less than a lone one in r²SCAN+rVV10. Any one molecule's loss can relieve that, so a fast loss may only thin the layer."]}}, "notes_on_the_results": {"doubts": ["By r²SCAN+rVV10 this form wouldn't be taken up in 100 s at 100 Pa and then stay for a second, between 100 and 300 °C, so the layer may not form."]}}}, "precursor_on_a_full_layer": {"W(110)": {"cell": "1.48 nm², with 116 atoms in the slab and its layer, 2×2 k-points and a cutoff of 510 eV", "doubts": ["Some of these results are doubtful; see the notes after them."], "not_searched": ["No further reaction was searched, since in the learned potential the precursor reacts freely with the face itself."], "whole_molecule": {"held_by": "bonding of its Mo to the face's W and bonding of its Cl to the face's W", "shortest_distances_Å": {"its Cl to the face's W": 2.49, "its Mo to the face's W": 2.75}, "height_of_its_Mo_above_the_undisturbed_layer's_highest_heavy_atom_Å": 0.2, "bader_charge_of_the_bound_molecule_e": -1.65, "binding_energy_eV": {"r²SCAN+rVV10": -2.6, "rev-vdW-DF2": -2.25, "optB88-vdW": -2.26, "spread": "0.35 eV (13%)"}, "vibrations": "estimated", "desorption": {"log10_prefactor_per_second_at_400_C": 18.7, "log10_rate_constant_per_second": {"r²SCAN+rVV10": [-5.6, -0.2, 3.3], "rev-vdW-DF2": [-2.3, 2.4, 5.4], "optB88-vdW": [-2.3, 2.4, 5.3], "spread": [3.3, 2.6, 2.1]}}}, "fastest_reaction_by_r²SCAN+rVV10_at_400_C": {"equation": "MoCl₅ → its products* (Mo–Cl parted)", "doubts": ["Some of these results are doubtful; see the notes after them."], "sort": "the reaction of a pose as DFT relaxed it", "reaction_energy_eV": {"r²SCAN+rVV10": -3.13, "rev-vdW-DF2": -2.46, "optB88-vdW": -2.53, "spread": "0.67 eV (21%)"}, "vibrations": "estimated", "notes_on_the_results": {"doubts": ["No barrier was found on the path to its product, so its rate is an upper limit.", "That nothing hinders its way from the gas is the learned potential's finding alone."]}}, "other_reactions": [{"equation": "MoCl₅ → MoCl₄* + Cl*", "doubts": ["Some of these results are doubtful; see the notes after them."], "r²SCAN+rVV10": {"reaction_energy_eV": -3.58}, "notes_on_the_results": {"doubts": ["Its saddle wasn't followed down to the reactants and the products.", "The search moved inhibitors by up to 2.8 Å across the face, and the energies include that. No barrier to those moves was calculated, so the layer may block more than this shows."]}}], "notes_on_the_results": {"doubts": ["The search moved inhibitors by up to 2.8 Å across the face, and the energies include that. No barrier to those moves was calculated, so the layer may block more than this shows."]}}, "Si₃N₄": {"note": "These take the layer as given, though r²SCAN+rVV10 doesn't show it to stay at 250 or 400 or 550 °C.", "cell": "1.16 nm², with 121 atoms in the slab and its layer, 1×1 k-points and a cutoff of 510 eV", "not_searched": ["The clean face's reaction MoCl₅ → MoCl₅*, with new covalent bonds wasn't searched here."], "whole_molecule": {"held_by": "bonding of its Mo to an inhibitor's N", "shortest_distances_Å": {"its Mo to an inhibitor's N": 2.24}, "height_of_its_Mo_above_the_undisturbed_layer's_highest_heavy_atom_Å": 1.7, "bader_charge_of_the_bound_molecule_e": -0.14, "binding_energy_eV": {"r²SCAN+rVV10": -1.53, "rev-vdW-DF2": -1.38, "optB88-vdW": -1.57, "HSE06-D3(BJ)": -1.56, "spread": "0.19 eV (12%)"}, "vibrations": "estimated", "desorption": {"log10_prefactor_per_second_at_400_C": 19.1, "log10_rate_constant_per_second": {"r²SCAN+rVV10": [4.8, 8.0], "rev-vdW-DF2": [6.2, 9.1, 10.9], "optB88-vdW": [4.4, 7.7, 9.7], "HSE06-D3(BJ)": [4.5, 7.8, 9.8]}}}, "other_reactions": [{"equation": "N–H* + MoCl₅ → N–MoCl₄* + HCl", "r²SCAN+rVV10": {"reaction_energy_with_the_by_product_in_the_gas_eV": 0.13}}]}}, "precursor_on_a_layer_with_one_molecule_missing": {"W(110)": {"cell": "1.48 nm², with 108 atoms in the slab and its layer, 2×2 k-points and a cutoff of 510 eV", "not_searched": ["No further reaction was searched, since in the learned potential the precursor reacts freely with the face itself."], "whole_molecule": {"held_by": "bonding of its Mo to the face's W, bonding of its Cl to the face's W and hydrogen bonding of its Cl to an inhibitor's H", "shortest_distances_Å": {"its Mo to the face's W": 2.65, "its Cl to the face's W": 2.44}, "height_of_its_Mo_above_the_undisturbed_layer's_highest_heavy_atom_Å": 0.0, "bader_charge_of_the_bound_molecule_e": -1.73, "binding_energy_eV": {"r²SCAN+rVV10": -6.78, "rev-vdW-DF2": -6.2, "optB88-vdW": -6.11, "spread": "0.67 eV (10%)"}, "vibrations": "estimated", "desorption": {"log10_prefactor_per_second_at_400_C": 18.7, "log10_rate_constant_per_second": {"r²SCAN+rVV10": [-45.9, -31.5, -22.4], "rev-vdW-DF2": [-40.3, -27.1, -18.8], "optB88-vdW": [-39.5, -26.5, -18.3], "spread": [6.4, 5.0, 4.1]}}}, "fastest_reaction_by_r²SCAN+rVV10_at_400_C": {"equation": "MoCl₅ → MoCl₄* + Cl*", "doubts": ["Some of these results are doubtful; see the notes after them."], "sort": "scission of its Mo–Cl bond", "lengths_at_its_top_Å": {"Mo–Cl, parting": 2.81}, "reaction_energy_eV": {"r²SCAN+rVV10": -6.62, "rev-vdW-DF2": -6.06, "optB88-vdW": -5.98, "spread": "0.64 eV (10%)"}, "vibrations": "from the clean face and estimated", "log10_prefactor_per_second_at_400_C": 13.2, "notes_on_the_results": {"doubts": ["By r²SCAN+rVV10 at 400 °C its product mostly falls back, so its rate rests on the assumed further step, and would be higher if that is quicker, as when its parts move apart on the metal or one of them desorbs."]}}}, "Si₃N₄": {"note": "These take the layer as given, though r²SCAN+rVV10 doesn't show it to stay at 250 or 400 or 550 °C.", "cell": "1.16 nm², with 117 atoms in the slab and its layer, 1×1 k-points and a cutoff of 510 eV", "not_searched": ["The clean face's reaction MoCl₅ → MoCl₅*, with new covalent bonds wasn't searched here."], "whole_molecule": {"held_by": "bonding of its Mo to an inhibitor's N", "shortest_distances_Å": {"its Mo to an inhibitor's N": 2.23}, "height_of_its_Mo_above_the_undisturbed_layer's_highest_heavy_atom_Å": 1.2, "bader_charge_of_the_bound_molecule_e": -0.15, "binding_energy_eV": {"r²SCAN+rVV10": -1.61, "rev-vdW-DF2": -1.47, "optB88-vdW": -1.66, "HSE06-D3(BJ)": -1.69, "spread": "0.22 eV (14%)"}, "vibrations": "estimated", "desorption": {"log10_prefactor_per_second_at_400_C": 18.2, "log10_rate_constant_per_second": {"r²SCAN+rVV10": [2.8, 6.2, 8.4], "rev-vdW-DF2": [4.2, 7.3, 9.3], "optB88-vdW": [2.4, 5.9, 8.1], "HSE06-D3(BJ)": [2.1, 5.7, 7.9], "spread": [2.1]}}}, "fastest_reaction_by_r²SCAN+rVV10_at_400_C": {"equation": "N–H* + MoCl₅ → N–MoCl₄* + HCl", "doubts": ["Some of these results are doubtful; see the notes after them."], "sort": "exchange of its Cl with the face's N–H", "lengths_at_its_top_Å": {"N–H, parting": 2.99, "Mo–Cl, parting": 3.14, "Mo–N, forming": 1.97}, "reaction_energy_with_the_by_product_in_the_gas_eV": {"r²SCAN+rVV10": -0.17, "rev-vdW-DF2": -0.07, "optB88-vdW": -0.28, "HSE06-D3(BJ)": -0.41, "spread": "0.34 eV (200%)"}, "desorption_barrier_of_the_by_product_eV": {"r²SCAN+rVV10": 0.25, "rev-vdW-DF2": 0.2, "optB88-vdW": 0.26, "HSE06-D3(BJ)": 0.25, "spread": "0.06 eV (24%)"}, "vibrations": "calculated and from the clean face and estimated", "log10_prefactor_per_second_at_400_C": 13.2, "notes_on_the_results": {"doubts": ["Its saddle wasn't followed down to the reactants and the products."]}}, "other_reactions": [{"equation": "[C₂H₂N₃]* + MoCl₅ → Cl* + [C₂H₂N₃]MoCl₄, where the inhibitor's group is in square brackets", "r²SCAN+rVV10": {"reaction_energy_with_the_by_product_in_the_gas_eV": 0.23}}]}}, "comparison": {"about": "These are calculated steps on ideal slabs, and no forecast of whether or where a film grows, even where the methods agree. A rule that we built on such steps called 22 of 50 published cases of selective deposition rightly (44%), where always saying “no selectivity” gets 25. What follows comes from the same states as the rates above. The precursor's uptake is how often an empty site gains it for at least a second. Where the bound molecule stays that long, every collision is assumed to count, less any that a calculated saddle before that state turns back. Otherwise it's the collisions times the chance of its likeliest reaction that leaves its central atom there. It has a range where a product can fall back or carry that atom off, or where the whole molecule, if it ignored its neighbours, would fill most sites but leaves within a second, as the further step that uses that state up takes a second or no time. Where r²SCAN+rVV10 has a by-product leave within that second, its calculated exit is the further step, and gives no range. By our own criterion the inhibitor stays where a lone molecule takes the layer's form within 100 s at 100 Pa, and then can't return to the gas within a second. A form that loses an H to a metal, or an acidic one to a bare metallic nitride's N or a metal's adsorbed O (whose hop to the metal is assumed), stays instead unless it's over 0.2 eV uphill in free energy, with that H adsorbed or gone as H₂ at 0.1 Pa, and always where we lack the H's energy. The layer is then taken to be complete, unless heat removes one of its molecules, or takes one over the top of a scission on a metal (other than a β hydrogen's), within a second, which may only thin it, and the precursor then has no rate. Nor has it where a form that wouldn't last crosses such a top, or loses one of two fragments other than H, sooner than it returns to the gas. Otherwise, where no form stays the surface is taken to be clean, though a few molecules may still break there, and where only another form does, whose layer wasn't calculated, the precursor has no rate. A layer is full by our own cut-off on what a further molecule gains, and a missing molecule's site is as it was before the inhibitor came. Further bonds, cross-links and reactions of a molecule's leftover ligands are left out, and only a few sorts of loss were searched. A form that has given off a by-product is assumed not to return, though on a hydroxylated oxide it might, by taking a neighbouring OH's proton.", "the_inhibitor's_fate": {"W(110)": {"note": "These leave out its decomposition, which has no calculated rate.", "r²SCAN+rVV10": ["stays unless it decomposes", "stays unless it decomposes", "stays unless it decomposes"], "rev-vdW-DF2": ["stays unless it decomposes", "stays unless it decomposes", "stays unless it decomposes"], "optB88-vdW": ["stays unless it decomposes", "stays unless it decomposes", "stays unless it decomposes"]}, "Si₃N₄": {"r²SCAN+rVV10": ["reacts too slowly to stay", "reacts too slowly to stay", "reacts too slowly to stay"], "rev-vdW-DF2": ["reacts too slowly to stay", "reacts too slowly to stay", "stays"], "optB88-vdW": ["reacts too slowly to stay", "stays", "stays"], "HSE06-D3(BJ)": ["reacts too slowly to stay", "reacts too slowly to stay", "stays"], "ωB97M-V": ["reacts too slowly to stay", "reacts too slowly to stay", "stays"]}}, "log10_of_the_precursor's_uptake_on_W(110)_over_that_on_Si₃N₄": {"without the inhibitor": {"r²SCAN+rVV10": [0.0, 0.1, 0.5], "rev-vdW-DF2": [0.0, 0.5, "0.4 to 1.4"], "optB88-vdW": [0.0, 0.0]}}, "at_400_C": {"the inhibitor": "By r²SCAN+rVV10, on W(110) the inhibitor stays unless it decomposes, and on Si₃N₄ it reacts too slowly to stay. On W(110) the layer's form comes from scission of its N–N bond, but a lone molecule mostly reacts by scission of one of its C–H bonds, from which no way to that form was calculated. On W(110) one more molecule would still lower the free energy, by about 1.4 eV, so a real layer is probably denser, and may block better. On W(110) no rate is given for the layer's loss by heat or H₂. On Si₃N₄ the inhibitor would react in about 10^2.7 s, so a longer dose or a slightly lower barrier would leave some of it. By optB88-vdW, on Si₃N₄ it stays.", "without the inhibitor": "By r²SCAN+rVV10, on W(110) the precursor binds by 6.8 eV and stays, and is assumed to be taken up at every collision, which is an upper limit, as any barrier on its way in is left out. On Si₃N₄ the precursor is taken up by reacting (N–H* + MoCl₅ → N–MoCl₄* + HCl), at about 10^4 s⁻¹. On Si₃N₄ that uptake is an empty site's, but most sites hold the whole molecule, and so react at about 10^2 s⁻¹. Its calculated uptake is within tenfold on the two by all 3 methods. It's over 1 s⁻¹ on both by all 3 methods."}}, "run_times": {"about": "Measured hours of all the calculations that this pair draws on, most of which other records share. A card is a GPU.", "programs": ["dft", "dft", "PET-MAD-S 1.6.0", "simple-dftd3 1.7"], "r²SCAN+rVV10": {"core_hours": 948.42}, "rev-vdW-DF2": {"core_hours": 92.2}, "optB88-vdW": {"core_hours": 80.11}, "HSE06-D3(BJ)": {"core_hours": 40.61, "card_hours": 0.07}, "ωB97M-V": {"core_hours": 63.23, "card_hours": 0.01}, "searches, and other runs": {"core_hours": 389.13, "card_hours": 0.25}}}